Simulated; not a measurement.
{"formula": "TiOBr", "space_group": "Pmmn", "property": "the band gap in LAK, TASK, mTASK or HLE17, semilocal stand-ins for a hybrid", "method": {"name": "a meta-GGA made for gaps, starting from the crystal as relaxed in r²SCAN+U+rVV10 (U = 1.4 eV on Ti)", "program": "VASP 6.6.1", "settings": {"functional": "HLE17"}, "run_in": "HLE17", "in_general": "Each meta-GGA is self-consistent on the ground state's structure and magnetic order, without spin–orbit coupling. Against measured gaps, our mean signed errors for s–p semiconductors and for insulators over 4.5 eV were: TASK +0.1 and −0.5 eV, mTASK +0.4 and +0.5, LAK −0.2 and −2.4, HLE17 −0.3 and −1.7, and r²SCAN −0.6 and −2.5. All were low for oxides with empty d shells, and TASK averaged −0.7 in oxides and fluorides. VASP gives the levels, and our own scripts find the band edges. Any check in GPAW calls Libxc through a wrapper of our own for LAK and HLE17, and makes some of its PAW files afresh.", "caveats": ["HLE17's authors scaled its exchange and correlation empirically, partly to match semiconductors' measured band gaps, and this crystal may have been among those used."]}, "values": {"band_gap_in_HLE17_in_eV": 0.76, "excess_of_the_least_direct_gap_over_the_band_gap_in_HLE17_in_eV": 0.1}, "structure": {"origin_choice": 2, "cell": {"a": 3.522, "b": 3.777, "c": 8.505}, "sites": [["Ti", "2a", 0.25, 0.25, 0.1106], ["O", "2b", 0.25, 0.75, 0.0495], ["Br", "2b", 0.25, 0.75, 0.6706]], "relaxed_in": "r²SCAN+U+rVV10 (U = 1.4 eV on Ti)", "starting_structure": "a measured one from the Crystallography Open Database"}, "notes_on_the_results": {"notes": ["Band gap in HLE17, by VASP, on the structure and in the magnetic order that r²SCAN+U+rVV10 gave: 0.76 eV, indirect. The least direct gap is 0.86 eV. That is in the zone of the magnetic cell, which is twice as large as the crystal's primitive cell and folds its bands. It has no U, but was started by a run in r²SCAN with one, in the ground state's filling of the d orbitals, and kept that filling.", "Band gap in r²SCAN+U+rVV10 itself, by our DFT code in the ground state: 1.30 eV, indirect.", "Moments within atomic spheres in HLE17: Ti 0.75 μB (r²SCAN+U+rVV10 has 0.68)."]}, "run_times": {"this_calculation": ["VASP, HLE17 ground state and band-edge search, including its r²SCAN+U start (12 atoms, 40 k-points, spin-polarised): 28 min on 16 vCPUs (Intel Xeon)."]}}